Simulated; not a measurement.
{"formula": "Ti5CrMn4", "space_group": "P4/mmm", "property": "relaxed structure and formation energy", "method": {"name": "r²SCAN", "program": "dft", "known_error": "On magnetic metals in our tests, it missed measured formation enthalpies by 0.08 eV per atom and volumes by 2% on average. Its competing phases and elements may have used any of our builds. Put on one zero, their energies agreed within 0.13 meV per atom in nine of ten, but about one magnetic run in fifty ended in another state."}, "notes": ["A learned potential took the relaxation's first steps, and DFT finished it. No distortion of lower symmetry was looked for, except any that an order of spins or orbitals brings, so the crystal may be unstable against one.", "The hull is built from a list of measured and predicted phases of these elements, in the same method. Most of those were relaxed by a learned potential and then loosely by DFT, which in a few left the potential's cell as it was.", "In our tests the cohesive energies of 22 transition metals missed by 0.4 eV per atom on average, and a compound carries its elements' errors in proportion.", "The states at the Fermi level are averaged over about 0.1 eV.", "A label such as Ti1 counts that element's sites, in the structure's order.", "Our list of phases has no other structure of this formula, so none was compared.", "r²SCAN puts the magnetic metals Cr, Fe and Co too low in energy beside many of their compounds, so one that has been made can seem unstable, most of all where that element is among its competing phases. In our tests, the formation energies of CoSb, Co₂P, Zr₂Co, HfCo₂, FeGe, FeSi and Cr₃Si lay about 0.1 to 0.2 eV per atom above measured ones, but those of Pt's alloys with Cr or Fe (CrPt₃, FePt, FePt₃ and Fe₃Pt) lay about as far below.", "r²SCAN can give a metal moments that are too large, or that the real one lacks, and can choose the wrong order."], "structure": {"cell": {"a": 3.028, "c": 15.283}, "sites": [["Ti", "1a", 0, 0, 0], ["Ti", "2g", 0, 0, 0.2013], ["Ti", "2g", 0, 0, 0.3878], ["Cr", "1d", 0.5, 0.5, 0.5], ["Mn", "2h", 0.5, 0.5, 0.0984], ["Mn", "2h", 0.5, 0.5, 0.2982]], "relaxed_in": "r²SCAN", "before_relaxation": {"source": "a calculated one from the Alexandria database", "space_group": "P4/mmm", "cell": {"a": 3.004, "c": 15.068}, "sites": [["Ti", "1a", 0, 0, 0], ["Ti", "2g", 0, 0, 0.1982], ["Ti", "2g", 0, 0, 0.3946], ["Cr", "1d", 0.5, 0.5, 0.5], ["Mn", "2h", 0.5, 0.5, 0.0989], ["Mn", "2h", 0.5, 0.5, 0.298]]}}, "values": {"formation_energy_eV_per_atom": -0.086, "energy_above_hull_meV_per_atom": 13, "cohesive_energy_eV_per_atom": 4.07, "band_gap_eV": 0.0, "states_at_fermi_level_per_eV_per_atom": 0.71, "unenhanced_sommerfeld_coefficient_mJ_per_K2_per_mol_of_atoms": 1.68, "density_g_per_cm3": 6.06, "volume_Å3_per_atom": 14.01, "magnetic_order": "ferrimagnetic", "kind_of_order_is_decided_in_this_method": true, "net_moment_μB_per_formula_unit": 2.37, "dimensions_of_bonding": 3, "is_polar": false, "nearest_neighbours_Å": {"Ti–Mn": 2.54, "Ti–Cr": 2.74}, "neighbours": {"Ti1": "8 Mn at 2.62 Å and 6 Ti (4 at 3.03 and 2 at 3.08 Å)", "Ti2": "8 Mn (4 at 2.60 and 4 at 2.66 Å) and 6 Ti (1 at 2.85, 4 at 3.03 and 1 at 3.08 Å)", "Ti3": "4 Mn at 2.54 Å, 4 Cr at 2.74 Å and 6 Ti (1 at 2.85, 4 at 3.03 and 1 at 3.43 Å)", "Cr": "8 Ti at 2.74 Å, 4 Cr at 3.03 Å and 2 Mn at 3.08 Å", "Mn1": "8 Ti (4 at 2.62 and 4 at 2.66 Å) and 6 Mn (1 at 3.01, 4 at 3.03 and 1 at 3.05 Å)", "Mn2": "8 Ti (4 at 2.54 and 4 at 2.60 Å), 5 Mn (4 at 3.03 and 1 at 3.05 Å) and 1 Cr at 3.08 Å"}, "lowest_mixture_of_other_formulas": [{"formula": "TiMn", "space_group": "Pm-3m", "share_of_atoms": 0.8, "formation_energy_eV_per_atom": -0.124, "structure_is_by_analogy": true}, {"formula": "Cr", "share_of_atoms": 0.1}, {"formula": "Ti", "share_of_atoms": 0.1}], "energy_above_that_mixture_meV_per_atom": 13}, "notes_on_the_results": {"notes": ["The formation energy is relative to ω-Ti (lower in r²SCAN than its usual form), antiferromagnetic bcc Cr and antiferromagnetic δ-Mn (lower in r²SCAN than its usual form)."]}, "run_times": {"relaxation_and_ground_state": ["The learned potential PET-OMat, first guess at the structure, which DFT may not use (10 atoms): 10 s on 4 vCPUs (AMD EPYC).", "r²SCAN single point, 12 runs (spin-polarised): from 23 s (10 atoms, 64 k-points) to 11 min (10 atoms, 324 k-points, light settings) on 4 vCPUs, summing to 47 min.", "r²SCAN single point, 7 runs (20 atoms, spin-polarised, light settings): from 36 s (200 k-points) to 5.3 min (144 k-points) on 16 vCPUs (AMD EPYC), summing to 13 min.", "r²SCAN relaxation, 6 runs (spin-polarised): from 18 s (10 atoms, 288 k-points, 12 steps) to 56 s (20 atoms, 140 k-points, 7 steps) on 16 vCPUs (AMD EPYC), summing to 3.8 min.", "r²SCAN single point, 26 runs (10 atoms, light settings): from 14 s (324 k-points) to 46 s (324 k-points, spin-polarised) on 4 vCPUs (AMD EPYC), summing to 13 min.", "r²SCAN single point, 12 runs (spin-polarised): from 14 s (10 atoms, 676 k-points) to 81 s (20 atoms, 200 k-points, light settings) on 16 vCPUs (AMD EPYC), summing to 9.6 min.", "r²SCAN relaxation (20 atoms, 144 k-points, spin-polarised, 6 steps): 1.9 min on 16 vCPUs (AMD EPYC).", "r²SCAN relaxation (20 atoms, 144 k-points, spin-polarised, 9 steps): 14 min on 4 vCPUs (Intel Xeon).", "r²SCAN single point, 6 runs (spin-polarised): from 21 s (10 atoms, 324 k-points, light settings) to 4.5 min (20 atoms, 324 k-points) on 4 vCPUs (Intel Xeon), summing to 12 min.", "r²SCAN relaxation, 2 runs (20 atoms, spin-polarised): 1.8 min (144 k-points, 2 steps) and 6.8 min (324 k-points, 6 steps) on 4 vCPUs (Intel Xeon).", "r²SCAN single point with band energies (20 atoms, 324 k-points, bands at 102 k-points, spin-polarised): 3.0 min on 4 vCPUs (Intel Xeon).", "Together these used 14 vCPU-hours."]}}